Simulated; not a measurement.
{"formula": "Ba2Pt4Ga3Sn", "space_group": "P-4m2", "property": "electric field gradients and quadrupole couplings", "method": {"name": "r²SCAN", "program": "dft", "known_error": "These runs use's own PAW data, which differ from the ground state's."}, "notes": ["The gradients are for atoms at rest. Vzz is the tensor's principal value of largest size. A coupling is the size of eQVzz/h, for the isotope's tabulated quadrupole moment Q (Stone, IAEA, INDC(NDS)-0833, 2021). A site's number counts its element's sites in the structure's order.", "Spin–orbit coupling is left out, which can move the gradients at and beside Pt and Sn. In our tests it moved some heavy elements' by next to nothing, and Bi's in Bi₂Se₃ by over half."], "caution": "Some of these results are doubtful; see the notes after them.", "values": {"sites": {"Ba": {"Vzz_1e21_V_per_m2": 1.69, "asymmetry": 0.85, "isotope": "137Ba", "quadrupole_coupling_size_MHz": 9.63, "highest_NQR_line_MHz": 5.36}, "Pt1": {"Vzz_1e21_V_per_m2": 24.6, "asymmetry": 0.0, "Vzz_axis": "along c"}, "Pt2": {"Vzz_1e21_V_per_m2": 25.0, "asymmetry": 0.0, "Vzz_axis": "along c"}, "Pt3": {"Vzz_1e21_V_per_m2": 13.6, "asymmetry": 0.78, "Vzz_axis": "at right angles to c"}, "Ga1": {"Vzz_1e21_V_per_m2": -0.48, "asymmetry": 0.0, "isotope": "69Ga", "quadrupole_coupling_size_MHz": 2.0, "highest_NQR_line_MHz": 1.0}, "Ga2": {"Vzz_1e21_V_per_m2": -3.87, "asymmetry": 0.05, "isotope": "69Ga", "quadrupole_coupling_size_MHz": 16.0, "highest_NQR_line_MHz": 8.01}, "Sn": {"Vzz_1e21_V_per_m2": -8.37, "asymmetry": 0.0}}}, "structure": {"cell": {"a": 4.582, "c": 10.373}, "sites": [["Ba", "2g", 0, 0.5, 0.2397], ["Pt", "1a", 0, 0, 0], ["Pt", "1b", 0.5, 0.5, 0], ["Pt", "2g", 0, 0.5, 0.6337], ["Ga", "1c", 0.5, 0.5, 0.5], ["Ga", "2g", 0, 0.5, 0.8851], ["Sn", "1d", 0, 0, 0.5]], "relaxed_in": "r²SCAN", "starting_structure": "a calculated one from the Alexandria database"}, "ground_state": {"method": "r²SCAN", "program": "dft", "energy_above_hull_meV_per_atom": 48, "magnetic_order": "none"}, "notes_on_the_results": {"notes": ["By Löwdin's projections in the DFT code, Pt1's d orbitals hold 9.08 electrons, and dxy + dx²−y² − (dxz + dyz)/2 − dz² is −0.09, with z along the axis of Vzz; Pt2's d orbitals hold 9.08 electrons, and dxy + dx²−y² − (dxz + dyz)/2 − dz² is −0.09, with z along the axis of Vzz; Pt3's d orbitals hold 9.06 electrons, and dxy + dx²−y² − (dxz + dyz)/2 − dz² is +0.01, with z along the axis of Vzz. These counts move charge from anions to cations, so they compare only between sites with like neighbours, and to about 0.03 electron. A positive imbalance makes Vzz more positive, but uneven p orbitals, which aren't counted, often outweigh it.", "The gradient at Pt1, Pt2 and Pt3 is what is left of large parts that cancel.", "At Ba, Ga1, Ga2 and Sn, a coarser mesh of k-points may change the gradient by up to a quarter, or by 0.04 × 10²¹ V/m² where it is small.", "We haven't compared a gradient at Pt1, Pt2 and Pt3 with measurement, so the known error doesn't cover it.", "Where the asymmetry is near 1, Vzz's sign and axis say little."]}, "run_times": {"this_property": ["r²SCAN single point with electric field gradients (10 atoms, 1,800 k-points): 2.8 min on 4 vCPUs (Intel Xeon).", "r²SCAN single point with electric field gradients on a coarser k-mesh as a check (10 atoms, 864 k-points): 43 s on 4 vCPUs (Intel Xeon).", "r²SCAN single point (10 atoms, 384 k-points): 47 s on 4 vCPUs (AMD EPYC).", "Together these used 17 vCPU-minutes."]}}